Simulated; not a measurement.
{"formula": "HfNb3Fe8", "space_group": "P3m1", "property": "Bader charges", "method": {"name": "r²SCAN, with Bader's analysis of the density", "program": "our DFT code", "known_error": "In our tests on over 100 crystals, our DFT code's and VASP's mean charges of an element differed by 0.01 e in the median, and by about 0.3 e at most, in perchlorates, where our DFT code's match a calculation with all the electrons."}, "notes": ["Sites are numbered by element in the order of the structure's list, and are given only where an element's atoms differ by 0.05 e or more.", "A Bader charge is not an oxidation state: in a salt it's usually smaller, and in an alloy it also counts how the atoms share the space.", "Our own script averages the atoms' charges, and gives any maximum of the density on a bond between two like atoms of a non-metal or metalloid to those atoms.", "Electrons between the atoms, as in an electride, count as an atom's unless the density has a maximum there.", "The values leave out spin–orbit coupling.", "The remaining notes are on the crystal's structure and ground state.", "r²SCAN puts the magnetic metals Cr, Fe and Co too low in energy beside many of their compounds, so one that has been made can seem unstable, most of all where that element is among its competing phases.", "A non-collinear magnetic order, of which none was calculated, may be lower.", "r²SCAN can give a metal moments that are too large, or that the real one lacks, and can choose the wrong order."], "structure": {"cell": {"a": 4.908, "c": 8.009}, "sites": [["Hf", "1a", 0, 0, 0], ["Nb", "1a", 0, 0, 0.3858], ["Nb", "1b", "1/3", "2/3", 0.4958], ["Nb", "1b", "1/3", "2/3", 0.8747], ["Fe", "1c", "2/3", "1/3", 0.4376], ["Fe", "1c", "2/3", "1/3", 0.9385], ["Fe", "3d", 0.4982, 0.5018, 0.1888], ["Fe", "3d", 0.8351, 0.1649, 0.6877]], "relaxed_in": "r²SCAN", "starting_structure": "a calculated one from the Alexandria database"}, "values": {"mean_charges_e": {"Hf": 1.4, "Nb": 0.8, "Fe": -0.47}, "charges_of_unlike_sites_e": {"Fe1": -0.38, "Fe2": -0.53, "Fe3": -0.5, "Fe4": -0.47}, "mean_basin_volumes_Å3": {"Hf": 13.8, "Nb": 15.3, "Fe": 13.4}}, "ground_state": {"method": "r²SCAN", "program": "our DFT code", "energy_above_hull_meV_per_atom": 9, "magnetic_order": "ferrimagnetic"}, "run_times": {"this_property": ["Our DFT code, r²SCAN single point with Bader charges (12 atoms, 600 k-points, spin-polarised): 68 s on 16 vCPUs (AMD EPYC)."]}}